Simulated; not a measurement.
{"formula": "RbSn2(PO4)3", "space_group": "R-3", "property": "point defect", "of": {"defect": "interstitial Sn"}, "method": {"name": "r²SCAN supercell at one k-point, searched from several starting structures in PBEsol, relaxed in VASP, given its energies by single points in our DFT code, corrected for its size, and set against HSE06's band edges", "program": "VASP 6.6.1 for the supercells' structures, with our DFT code for their energies, our DFT code for the band edges and the permittivity, and pydefect 0.10.1 for the correction", "known_error": "This sort of defect wasn't checked systematically, but donors' levels deeper than 0.1 eV were 0.4 eV from measured ones on average, and anion vacancies' 0.6 eV; formation energies were 0.5 eV off for Schottky and Frenkel pairs, nearly all in halides, and a like calculation of neutral oxygen vacancies was 0.8 eV off. All those tests but the oxygen vacancies' had VASP's energies for the supercells, and not our DFT code's. The cells weren't relaxed again in our DFT code, which would usually change the energies only slightly. A capture's relaxation and emission peak are more sensitive to that."}, "notes": ["The remaining notes are on the crystal's structure and ground state.", "The gap in r²SCAN is typically 20 to 30% too narrow, by our tests."], "caution": "Some of these results are doubtful; see the notes after them.", "structure": {"cell": {"a": 8.332, "c": 24.115}, "sites": [["Rb", "3a", 0, 0, 0], ["Rb", "3b", 0, 0, 0.5], ["Sn", "6c", 0, 0, 0.1493], ["Sn", "6c", 0, 0, 0.3443], ["P", "18f", 0.0017, 0.2894, 0.2505], ["O", "18f", 0.0299, 0.8265, 0.0955], ["O", "18f", 0.0392, 0.2174, 0.1965], ["O", "18f", 0.0743, 0.8557, 0.3964], ["O", "18f", 0.0896, 0.8593, 0.7042]], "relaxed_in": "r²SCAN", "starting_structure": "a measured one from the Crystallography Open Database"}, "values": {"host_band_gap_eV": 5.7, "stable_charges": [4, 2, 0], "further_charges_may_be_stable": true, "transition_levels": [{"charges": "+4/+2", "above_valence_band_eV": 1.05, "below_conduction_band_eV": 4.65}, {"charges": "+2/0", "above_valence_band_eV": 3.65, "below_conduction_band_eV": 2.05}], "formation_energy_with_fermi_level_at_valence_band_top_eV": {"+4": -6.01, "+3": -4.87, "+2": -3.91, "+1": 0.24, "0": 3.39}, "formation_energy_with_fermi_level_in_mid_gap_eV": 1.8, "growth_for_these_energies": {"favours_the_defect": "most", "chemical_potentials_from_elements_at_0_K_eV": {"Sn": -0.21}, "in_equilibrium_with": ["solid RbSn₄(PO₄)₃ (structure by analogy)"]}, "opposite_growth": {"chemical_potentials_from_elements_at_0_K_eV": {"Sn": -4.33}, "in_equilibrium_with": ["O₂ gas at 1000 K and 1 bar", "solid SnP₂O₇ from the Materials Project", "solid Rb₂SnP₄O₁₃ (structure by analogy)"], "adds_to_formation_energy_eV": 4.11}, "capture_of_a_carrier": {"charge_before": 0, "captures": "hole", "zero_phonon_line_eV": 3.15, "relaxation_energy_eV": 1.11, "mean_phonon_energy_meV": 68, "huang_rhys_factor": null, "classical_barrier_to_nonradiative_capture_eV": 0.93, "emission_peak_if_radiative_eV": 2.04, "emission_width_at_300_K_eV": 0.7}}, "ground_state": {"method": "r²SCAN", "program": "our DFT code", "energy_above_hull_meV_per_atom": 0, "magnetic_order": "none"}, "notes_on_the_results": {"notes": ["Charges from +4 to 0 were calculated, in a supercell of 108 atoms whose images lie 9.4 Å apart. There, at one mean-value k-point, away from Γ, VASP relaxed 19 defect structures with PBEsol, and then, with r²SCAN, the best at each charge that the defect held. A relaxation stops, often at its first step in the second functional, once it is predicted to gain under 4 meV more in the first or 8 meV in the second, and that gain is counted. One that runs out of steps may have up to 50 meV left. The size correction (after Kumagai and Oba) uses a static permittivity of 6.7.", "Aligned by the mean electrostatic potential, HSE06's valence-band top lies 0.86 eV below r²SCAN's, and its conduction-band bottom 0.28 eV above r²SCAN's, whose gap is 4.56 eV with the supercell's settings. These values leave out spin–orbit coupling, which hardly changes the ground state's gap. Unless it is said below, a deep level stays put while those edges move, so its depth changes by that edge's shift.", "The formation energies and levels are from single points in our DFT code with r²SCAN, at the same k-point, on the structures that VASP relaxed: the perfect cell's and the defect's at charges of +4, +3, +2, +1 and 0. The elements' energies are our DFT code's too, as the chemical potentials are. The structures, the spins, the orbitals that decide which states count and the relaxation that follows a capture are VASP's. So are r²SCAN's own gap and band edges above, and the energy by which the perfect crystal traps a carrier, which therefore compares only roughly with the energies here.", "The level (+4/+2) takes more than one electron at once, but there the charge +3 lies 0.09 eV higher, so near that a negative U isn't shown. The level (+2/0) takes more than one electron at once (negative U), and there the charge +1 lies 0.50 eV higher.", "At a charge of +2, it has 7 O at 2.29 to 2.64 Å. At a charge of +4, it has 6 O at 2.02 to 2.19 Å. At a charge of 0, it has 4 O at 2.16 to 2.59 Å, and 2 O atoms have moved 1.2 Å off their sites.", "From its element at 0 K, whatever else that would form, it costs 0.22 eV less.", "At a charge of 0 the defect can capture a hole from the valence-band top, which frees 3.15 eV. The atoms then move, and give 1.11 eV to phonons, so the emission peaks at 2.04 eV. Of that relaxation, 0.34 eV is the correction for the cell's size, mostly for the ions' polarisation beyond it. The motion and its forces are only those within the cell. By the forces that set off that motion, the phonons' mean energy is 68 meV, and so the Huang–Rhys factor is 16. That makes the band 0.65 eV wide at half its height in the cold, and 0.70 eV at 300 K. The two states' parabolas cross 0.93 eV up, which is the classical barrier to capture without light. Any error in HSE06's gap passes into these energies. This capture is at the level (+1/0), 3.15 eV above the valence-band top and 2.55 eV below the conduction-band bottom. That isn't among the levels above, since the state at a charge of +1 misses being stable by 0.50 eV where it comes nearest. In that state, with one unpaired electron and 46% of the atoms' spin on one Sn, it has 4 O at 2.10 to 2.51 Å, and 2 O atoms have moved 1.0 to 1.1 Å off their sites. Stiff modes rule the phonons' mean energy, and far softer ones may rule the atoms' motion, so that Huang–Rhys factor can't be trusted. The hole is taken from its band's edge, though by this method it first traps itself in this crystal, by 0.92 eV, which would lower the zero-phonon line by as much. In our tests in GaN, this method's emission peaks were 0.15 to 0.9 eV too low.", "No run was made at a negative charge, since the search stops where PBEsol shows no level of the defect's own for more electrons, so such a state isn't ruled out.", "O₂ is taken as no richer than at 1000 K and 1 bar, and all else is at 0 K. With the Fermi level less than 1.95 eV above the valence-band top its energy is below zero, so it would form until it had pushed the Fermi level back.", "The size correction reaches 4.6 eV, so the energy at a charge of +4 and +3 is less sure. By this method, the last hole at a charge of +4 is bound hardly more deeply, if at all, than one that traps itself in the perfect crystal, which gains 0.92 eV with its self-interaction avoided. So it may belong or pass to the host, and that charge may not be stable. Each charge's spin was chosen at a k-point that splits degenerate levels, and in PBEsol unless another came close there, so a higher one may be the true one. Only its likeliest places were calculated, so a lower one may have been missed. Only the nearest neighbours are listed, so longer bonds may be left out. HSE06 often makes so wide a gap too narrow, by a few tenths of an eV or, in the widest, by over 2 eV, so levels may lie further from one edge or both than is given, and one just inside the true gap may be missed. The edges' error also passes into the formation energies of charged states, and of those with a shallow or localised carrier."]}, "run_times": {"this_property": ["Our DFT code, r²SCAN single point (36 atoms, 25 k-points): 11 s on 4 vCPUs (AMD EPYC).", "Our DFT code, HSE06 single point (36 atoms, 16 k-points): 59 s on 16 vCPUs (AMD EPYC).", "Our DFT code, r²SCAN single point with band energies (36 atoms, 50 k-points, bands at 4 k-points): 9 s on 16 vCPUs (AMD EPYC).", "Our DFT code, r²SCAN DFPT Γ-point phonons, permittivity and Born charges with their ground state (36 atoms, 25 k-points, further k-points of its own for the field's response): 83 s on 16 vCPUs (AMD EPYC).", "pydefect, finite-size charge corrections, 23 runs: 2 to 5 s each on 4 vCPUs (AMD EPYC), summing to 63 s.", "Our DFT code, r²SCAN single point, 6 runs (1 k-point): from 48 s (109 atoms, charged cell) to 2.4 min (109 atoms, spin-polarised, charged cell) on 4 vCPUs (Intel Xeon), summing to 9.0 min.", "Its runs, timed or not, include those on the perfect crystal, and any on an element, but not those behind its hull of competing phases."]}}